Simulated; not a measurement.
{"formula": "AgAuO2", "space_group": "Pmna", "property": "relaxed structure and formation energy", "method": {"name": "r²SCAN", "program": "our DFT code", "known_error": "On oxides and halides in our tests, it missed measured formation enthalpies by 0.07 eV per atom and volumes by 1% on average. Its competing phases and elements may have used any of our builds. Put on one zero, their energies agreed within 0.13 meV per atom in nine of ten, but about one magnetic run in fifty ended in another state."}, "notes": ["The values with spin–orbit coupling rest on a further run, with no atom moved. All the others leave it out. In our tests on six compounds, our DFT code and VASP differed by 0.01 eV per atom on average in the coupling's effect on the formation energy.", "The hull is built from a list of measured and predicted phases of these elements, in the same method. Most of those were relaxed by a learned potential and then loosely by DFT, which in a few left the potential's cell as it was.", "In our tests the cohesive energies of 22 transition metals missed by 0.4 eV per atom on average, and a compound carries its elements' errors in proportion.", "The formation energy is relative to fcc Ag, fcc Au and O₂ molecules.", "The relaxed crystal is itself among the listed phases, one from the Materials Project.", "r²SCAN puts Cu's and Ag's filled d levels too high, so such a compound's gap is typically 0.8 to 1.5 eV too narrow, and can close."], "caution": "Some of these results are doubtful; see the notes after them.", "values": {"formation_energy_eV_per_atom": -0.211, "energy_above_hull_meV_per_atom": 13, "cohesive_energy_eV_per_atom": 3.2, "band_gap_eV": 0.44, "gap_is_direct": false, "least_direct_gap_eV": 0.85, "density_g_per_cm3": 9.54, "volume_Å3_per_atom": 14.66, "magnetic_order": "none", "formation_energy_with_spin_orbit_eV_per_atom": -0.232, "band_gap_with_spin_orbit_eV": 0.49, "least_direct_gap_with_spin_orbit_eV": 0.86, "dimensions_of_bonding": 3, "is_polar": false, "nearest_neighbours_Å": {"Au–O": 2.01, "Ag–O": 2.33}, "neighbours": {"Ag": "4 O at 2.33 Å [AgO₄ square, angles 71 to 109°]", "Au": "4 O at 2.01 Å [AuO₄ square, angles 85 to 95°]", "O": "2 Au at 2.01 Å (115° apart) and 2 Ag at 2.33 Å"}, "shortest_distances_of_other_pairs_Å": {"Ag–Au": 3.36, "Ag–Ag": 3.37, "Au–Au": 3.37}, "lowest_mixture_of_other_formulas": [{"formula": "AgAu2O4", "space_group": "I4_1/a", "share_of_atoms": 0.778, "formation_energy_eV_per_atom": -0.193, "structure_is_from": "OQMD"}, {"formula": "Ag2O", "space_group": "Pn-3m", "share_of_atoms": 0.167, "formation_energy_eV_per_atom": -0.148, "structure_is_from": "the Materials Project"}, {"formula": "AgAu", "space_group": "P4/mmm", "share_of_atoms": 0.056, "formation_energy_eV_per_atom": -0.079, "structure_is_by_analogy": true}], "energy_above_that_mixture_meV_per_atom": -32}, "structure": {"cell": {"a": 5.416, "b": 5.383, "c": 4.022}, "sites": [["Ag", "2a", 0, 0, 0], ["Au", "2c", 0.5, 0.5, 0], ["O", "4g", 0.25, 0.2986, 0.25]], "relaxed_in": "r²SCAN", "before_relaxation": {"source": "a calculated one from the Alexandria database", "space_group": "Pmna", "cell": {"a": 5.463, "b": 5.289, "c": 4.312}, "sites": [["Ag", "2a", 0, 0, 0], ["Au", "2c", 0.5, 0.5, 0], ["O", "4g", 0.25, 0.2956, 0.25]]}}, "notes_on_the_results": {"notes": ["DFT reaches this structure both by itself and after a learned potential has taken the relaxation's first steps. No distortion of lower symmetry was looked for, except any that an order of spins or orbitals brings, so the crystal may be unstable against one.", "With a gap as narrow as this crystal's, r²SCAN can put the wrong valley lowest, as it does in Ge.", "Through its 4 O, Ag shares edges with 2 Au, and corners with 4 Ag (Ag–O–Ag 93°) and 4 Au. Through its 4 O, Au shares edges with 2 Ag, and corners with 4 Ag and 4 Au (Au–O–Au 115°).", "The crystal lies 13 meV per atom above another structure of this formula, one from the Materials Project in space group P2_1/c. That structure has a formation energy of −0.224 eV per atom and 14.5 Å³ per atom, and is listed with 8 atoms in its primitive cell. On its own mesh of k-points, that structure's gap is 0.8 eV in r²SCAN (a full calculation, which looks between those k-points, may find it up to 1 eV narrower, or closed).", "No lower state came from starting with parallel or opposed spins.", "The band gap is indirect, from Γ to a point near k = (0.37, 0.5, 0). The least direct gap lies at Γ. Here k is in the reciprocal axes of the conventional cell."]}, "run_times": {"relaxation_and_ground_state": ["The learned potential PET-MAD, first guess at the structure, which DFT may not use (8 atoms): 9 s on 4 vCPUs (AMD EPYC).", "Our DFT code, r²SCAN single point, 8 runs (8 atoms): from 5 s (96 k-points, light settings) to 12 s (384 k-points) on 4 vCPUs (AMD EPYC), summing to 68 s.", "Our DFT code, r²SCAN relaxation, 3 runs (8 atoms): from 6 s (72 k-points, 2 steps) to 10 s (160 k-points, 6 steps) on 4 vCPUs (AMD EPYC), summing to 25 s.", "Our DFT code, r²SCAN single point with band energies, 3 runs (8 atoms, 200 k-points): from 6 s (bands at 10 k-points) to 11 s (bands at 191 k-points) on 4 vCPUs (AMD EPYC), summing to 25 s.", "Our DFT code, r²SCAN+SOC single point with band energies (8 atoms, 96 k-points, bands at 15 k-points): 16 s on 4 vCPUs (AMD EPYC).", "Together these used 9.5 vCPU-minutes."]}}